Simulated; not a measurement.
{"formula": "KYb(BH4)4", "space_group": "C2/c", "property": "orbital make-up of the electronic states", "method": {"name": "r²SCAN, with Löwdin's projections of the states", "program": "our DFT code", "known_error": "In our tests on 61 crystals, our DFT code and VASP agreed within 0.05 eV on a centre and 1 point on a share nine times in ten, but another choice of orbitals often changes a share by 10 to 60% of itself, and typically moves a centre by 0.1 eV, or by 0.3 for an early metal's d and 0.7 for a metal's p."}, "notes": ["Our DFT code projects the states on free atoms' orbitals, made orthogonal by Löwdin's method, and our own script averages over energy, so counts and shares are approximate.", "A shell's centre is the mean energy of the middle 80% of its filled states, over all its element's atoms, and its marks are the means around their 10% and 90% points. Its count includes its share of the bonds, so a formally empty shell has one too.", "Energies are from the valence-band top, and states are counted down to −12 eV, or −17 for K 3p, Yb 5d and B 2p. A shell may have gaps between its marks, so its centre is a mean and needn't be a level. Weight in a distant band can pull a mark far out, and the centre too.", "The shares of the highest filled and the lowest empty state are means over any states that are degenerate with them. Those within 0.3 eV can differ, since a flatter band nearby can outweigh that state.", "The rest of the states lies in shells that aren't named, such as most elements' outer s, or in no orbital, as between the atoms. Most metals' empty p shells aren't projected on, so their neighbours' counts and shares take in part of that weight.", "The d shell of Yb is wide enough to take in part of the neighbours' states, so its weight in the filled states can be too high.", "These states are calculated without spin–orbit coupling, which would split Yb 4f.", "The remaining notes are on the crystal's structure and ground state.", "r²SCAN binds trivalent Yb too weakly, by about 0.6 eV for each Yb atom beyond its usual error, and divalent YbCl₂ by 0.4, in our tests against measurement. It also puts Yb's filled 4f levels too high, which narrows the gap of a compound of divalent Yb or closes it.", "Beside the open 4f shell of trivalent Ce, Eu or Yb, the gap in r²SCAN usually opens at the 4f levels, and was 4 to 8 times too narrow in our tests on five oxides.", "With spin–orbit coupling a gap in r²SCAN is usually too narrow, so it needn't be nearer the real one than the gap without.", "r²SCAN can choose the wrong magnetic order, or give one to a crystal that really has none."], "caution": "The crystal's structure or ground state is in some doubt; see the notes after the results.", "structure": {"cell": {"a": 8.298, "b": 12.412, "c": 9.612, "beta": 90.37}, "sites": [["K", "4a", 0, 0, 0], ["Yb", "4e", 0, 0.3659, 0.25], ["B", "8f", 0.0009, 0.2575, 0.0416], ["B", "8f", 0.237, 0.4817, 0.2508], ["H", "8f", 0.0053, 0.2087, 0.9344], ["H", "8f", 0.0201, 0.3545, 0.4807], ["H", "8f", 0.1084, 0.2283, 0.3805], ["H", "8f", 0.1285, 0.2509, 0.1086], ["H", "8f", 0.1407, 0.4905, 0.8403], ["H", "8f", 0.1468, 0.0391, 0.249], ["H", "8f", 0.1662, 0.4844, 0.1378], ["H", "8f", 0.2278, 0.1137, 0.7278]], "relaxed_in": "r²SCAN", "starting_structure": "a measured one from the Crystallography Open Database"}, "values": {"filled_shells": {"K 3p": {"electrons_per_atom": 6.0, "centre_eV": -11.4, "lower_mark_eV": -11.4, "upper_mark_eV": -11.4}, "Yb 5d": {"electrons_per_atom": 1.8, "centre_eV": -2.58, "lower_mark_eV": -6.5, "upper_mark_eV": -1.2}, "Yb 4f": {"electrons_per_atom": 13.1, "centre_eV": -1.3, "lower_mark_eV": -2.1, "upper_mark_eV": -0.2}, "B 2p": {"electrons_per_atom": 2.7, "centre_eV": -1.37, "lower_mark_eV": -2.1, "upper_mark_eV": -0.5}, "H 1s": {"electrons_per_atom": 0.9, "centre_eV": -2.51, "lower_mark_eV": -6.8, "upper_mark_eV": -0.6}}, "shares_within_0.3_eV_of_the_valence_band_top_percent": {"Yb 4f": 61, "H 1s": 20, "B 2p": 19, "the rest": 1}, "shares_within_0.3_eV_of_the_conduction_band_bottom_percent": {"Yb 4f": 88, "B 2p": 6, "H 1s": 6}, "shares_of_the_highest_filled_state_percent": {"Yb 4f": 53, "H 1s": 24, "B 2p": 23, "the rest": 1}, "shares_of_the_lowest_empty_state_percent": {"Yb 4f": 88, "B 2p": 6, "H 1s": 6}}, "ground_state": {"method": "r²SCAN", "program": "our DFT code", "energy_above_hull_meV_per_atom": 31, "magnetic_order": "antiferromagnetic", "kind_of_order_is_decided_in_this_method": false}, "notes_on_the_results": {"notes": ["The highest energy at which K 3p holds most of the states is −11.32 eV, and the next band begins 3.75 eV above that.", "The remaining notes are on the crystal's structure and ground state.", "The crystal's relaxation began in space group Cmcm with 44 atoms in the primitive cell, and didn't keep that symmetry.", "The magnetic order is undecided, since the lowest states are too close to rank with confidence.", "The gap depends on the order: in r²SCAN and on the same k-points, another state, with a net moment of 1.0 μB per formula unit, has a gap that is 0.06 eV narrower."]}, "run_times": {"this_property": ["Our DFT code, r²SCAN single point with density of states (88 atoms, 45 k-points, 200-point k-mesh for the density of states, spin-polarised): 22 min on 16 vCPUs (AMD EPYC)."]}}